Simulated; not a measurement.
{"formula": "Cd5TeS4", "space_group": "P3m1", "property": "orbital make-up of the electronic states", "method": {"name": "r²SCAN+rVV10, with Löwdin's projections of the states", "program": "our DFT code", "known_error": "In our tests on 61 crystals, our DFT code and VASP agreed within 0.05 eV on a centre and 1 point on a share nine times in ten, but another choice of orbitals often changes a share by 10 to 60% of itself, and typically moves a centre by 0.1 eV, or by 0.3 for an early metal's d and 0.7 for a metal's p."}, "notes": ["Our DFT code projects the states on free atoms' orbitals, made orthogonal by Löwdin's method, and our own script averages over energy, so counts and shares are approximate.", "A shell's centre is the mean energy of the middle 80% of its filled states, over all its element's atoms, and its marks are the means around their 10% and 90% points. Its count includes its share of the bonds, so a formally empty shell has one too.", "In our tests against measurement (in arXiv:1505.05245 and arXiv:2007.11150), r²SCAN put the d states of Zn and Cd 1.6 to 3.2 eV too high.", "Energies are from the valence-band top, and states are counted down to −17 eV. A shell may have gaps between its marks, so its centre is a mean and needn't be a level. Weight in a distant band can pull a mark far out, and the centre too.", "The shares of the highest filled and the lowest empty state are means over any states that are degenerate with them. Those within 0.3 eV can differ, since a flatter band nearby can outweigh that state.", "These states are calculated without spin–orbit coupling, which would split Te 5p, and could mix or swap the make-up of the band edges.", "The remaining notes are on the crystal's structure and ground state.", "With spin–orbit coupling a gap in r²SCAN+rVV10 is usually too narrow, so it needn't be nearer the real one than the gap without."], "caution": "Some of these results are doubtful; see the notes after them.", "structure": {"cell": {"a": 4.233, "c": 34.508}, "sites": [["Cd", "1a", 0, 0, 0], ["Cd", "1a", 0, 0, 0.1915], ["Cd", "1a", 0, 0, 0.3827], ["Cd", "1a", 0, 0, 0.5739], ["Cd", "1a", 0, 0, 0.7868], ["Cd", "1b", "1/3", "2/3", 0.0959], ["Cd", "1b", "1/3", "2/3", 0.2871], ["Cd", "1b", "1/3", "2/3", 0.4783], ["Cd", "1b", "1/3", "2/3", 0.6689], ["Cd", "1b", "1/3", "2/3", 0.8821], ["Te", "1a", 0, 0, 0.7051], ["Te", "1a", 0, 0, 0.9183], ["S", "1a", 0, 0, 0.1178], ["S", "1a", 0, 0, 0.309], ["S", "1a", 0, 0, 0.5002], ["S", "1b", "1/3", "2/3", 0.0222], ["S", "1b", "1/3", "2/3", 0.2134], ["S", "1b", "1/3", "2/3", 0.4046], ["S", "1b", "1/3", "2/3", 0.5959], ["S", "1b", "1/3", "2/3", 0.809]], "relaxed_in": "r²SCAN+rVV10", "starting_structure": "a calculated one from the Materials Project"}, "values": {"filled_shells": {"Cd 4d": {"electrons_per_atom": 10.0, "centre_eV": -8.93, "lower_mark_eV": -9.3, "upper_mark_eV": -8.4}, "Te 5s": {"electrons_per_atom": 1.9, "centre_eV": -11.24, "lower_mark_eV": -11.8, "upper_mark_eV": -7.1}, "Te 5p": {"electrons_per_atom": 5.1, "centre_eV": -2.44, "lower_mark_eV": -5.3, "upper_mark_eV": -0.8}, "S 3p": {"electrons_per_atom": 5.2, "centre_eV": -3.41, "lower_mark_eV": -6.1, "upper_mark_eV": -2.1}}, "shares_within_0.3_eV_of_the_valence_band_top_percent": {"Te 5p": 91, "Cd 4d": 4, "S 3p": 2, "the rest": 3}, "shares_within_0.3_eV_of_the_conduction_band_bottom_percent": {"S 3p": 9, "Te 5p": 2, "Te 5s": 2, "the rest": 87}, "shares_of_the_highest_filled_state_percent": {"Te 5p": 92, "Cd 4d": 4, "S 3p": 2, "the rest": 2}, "shares_of_the_lowest_empty_state_percent": {"Te 5s": 3, "S 3p": 1, "the rest": 96}}, "ground_state": {"method": "r²SCAN+rVV10", "program": "our DFT code", "energy_above_hull_meV_per_atom": 31, "magnetic_order": "none"}, "notes_on_the_results": {"notes": ["The rest of the states lies in shells that aren't named, such as most elements' outer s, or in no orbital, as between the atoms. At the conduction-band bottom it is so large that the named shells are a poor description. Most metals' empty p shells aren't projected on, so their neighbours' counts and shares take in part of that weight.", "The remaining notes are on the crystal's structure and ground state.", "Another structure of this formula, one from the Materials Project in space group I-4m2, lies 8 meV per atom below the crystal.", "In r²SCAN+rVV10, a gap as narrow as this crystal's is often half the real one, or less."]}, "run_times": {"this_property": ["Our DFT code, r²SCAN+rVV10 single point with density of states (20 atoms, 192 k-points, 675-point k-mesh for the density of states): 97 s on 16 vCPUs (AMD EPYC)."]}}